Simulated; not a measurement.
{"formula": "Ba2CaIn2O6", "space_group": "I4/mmm", "property": "electric field gradients and quadrupole couplings", "method": {"name": "r²SCAN", "program": "dft", "known_error": "In our tests on 74 crystals, 83 quadrupole couplings of various elements lay typically 10% from the measured ones, and within 25% four times in five, though small ones can be far off."}, "notes": ["The gradients are for atoms at rest. Vzz is the tensor's principal value of largest size. A coupling is the size of eQVzz/h, for the isotope's tabulated quadrupole moment Q (Stone, IAEA, INDC(NDS)-0833, 2021). A site's number counts its element's sites in the structure's order.", "Spin–orbit coupling is left out, which can move the gradients at and beside In. In our tests it moved some heavy elements' by next to nothing, and Bi's in Bi₂Se₃ by over half.", "The remaining notes are on the crystal's structure and ground state.", "The gap of an oxide of Zn, Cd, In or tetravalent Sn in r²SCAN is often half the real one."], "values": {"sites": {"Ba": {"Vzz_1e21_V_per_m2": -7.1, "asymmetry": 0.0, "isotope": "137Ba", "quadrupole_coupling_size_MHz": 40.5, "highest_NQR_line_MHz": 20.3}, "Ca": {"Vzz_1e21_V_per_m2": -0.29, "asymmetry": 0.0, "isotope": "43Ca", "quadrupole_coupling_size_MHz": 0.283, "highest_NQR_line_MHz": 0.061}, "In": {"Vzz_1e21_V_per_m2": 8.67, "asymmetry": 0.0, "Vzz_axis": "along c (towards a neighbouring O)", "isotope": "115In", "quadrupole_coupling_size_MHz": 162, "highest_NQR_line_MHz": 27.0}, "O1": {"Vzz_1e21_V_per_m2": 3.54, "asymmetry": 0.0, "isotope": "17O", "quadrupole_coupling_size_MHz": 2.19, "highest_NQR_line_MHz": 0.657}, "O2": {"Vzz_1e21_V_per_m2": 7.88, "asymmetry": 0.32, "isotope": "17O", "quadrupole_coupling_size_MHz": 4.88, "highest_NQR_line_MHz": 1.44}}}, "structure": {"cell": {"a": 4.124, "c": 20.668}, "sites": [["Ba", "4e", 0, 0, 0.1803], ["Ca", "2a", 0, 0, 0], ["In", "4e", 0, 0, 0.4074], ["O", "4e", 0, 0, 0.3054], ["O", "8g", 0, 0.5, 0.0725]], "relaxed_in": "r²SCAN", "starting_structure": "a calculated one from the Open Quantum Materials Database"}, "ground_state": {"method": "r²SCAN", "program": "dft", "energy_above_hull_meV_per_atom": 35, "magnetic_order": "none"}, "notes_on_the_results": {"notes": ["By Löwdin's projections, In's p orbital along the axis of Vzz holds 0.42 electrons, and the two across it 0.44 each on average. These counts move charge from anions to cations, so they compare only between sites with like neighbours, and to about 0.03 electron. In our tests an imbalance of under 0.2 electron followed the gradient poorly."]}, "run_times": {"this_property": ["r²SCAN single point with electric field gradients (11 atoms, 243 k-points): 9 s on 4 vCPUs (AMD EPYC).", "r²SCAN single point (11 atoms, 243 k-points): 11 s on 4 vCPUs (AMD EPYC).", "Together these used 80 vCPU-seconds."]}}